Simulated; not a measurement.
{"step": "CH3NH* → CH3* + NH*", "face": "IrSi(011)", "about": "Part of a network of reactions for the thermal atomic layer deposition of IrSi on itself. The slab was cut from the crystal at rev-vdW-DF2's lattice (a = 5.556, b = 3.295, c = 6.265 Å), and is 7.4 Å thick, with its lowest 50% of atoms held and Si outermost. In rev-vdW-DF2 it had the lowest surface energy, by only 1 to 3%, of 38 endings of 9 low-index faces that aren't polar, each in its smallest cell, at chemical potentials midway between those of the film's equilibria with its two neighbouring solids. In rev-vdW-DF2's tests of this slab with Cl, CO and an adatom, a finer k-mesh than the energies' moved an energy of adsorption by up to 0.03 eV (1.6%), and more held layers by 0.07 eV (4.1%), where the percentages are of those energies' mean size.", "method": "Plane-wave PAW DFT in our DFT code. rev-vdW-DF2 made the structures and vibrations, from starts that learned potentials proposed, and r²SCAN+rVV10, optB88-vdW and RPBE are single points on those structures. optB88-vdW is close kin to rev-vdW-DF2, so their agreement shows little, and RPBE has no dispersion, so it binds large fragments too weakly. A star marks what is adsorbed. Each fragment is alone in its cell on a clean face, where a film that grows is crowded and rough. Energies are electronic, with no zero-point energy unless they say so. The slab is Ir48Si48, with its lowest 48 atoms held, in a cell of 1.57 nm² by 25 Å, with a dipole correction. Its k-mesh is 2×2 shifted for structures and 2×2 shifted for energies, which are extrapolated from a Gaussian smearing of 0.2 eV. Each energy had a search for lower electronic states. rev-vdW-DF2's also tested for a magnet, and the other methods have spin only where it found one. Wavenumbers are with the slab held still, so by the reduced mass the stretch of a bond to one of its atoms is too low, by up to about half where that atom is much the lighter. Reactants and products are each at their lowest found, and apart, from runs that aren't among those timed here. Atoms count as bonded within 1.22 times the sum of their covalent radii plus 0.1 Å, and hollows of different stacking aren't told apart.", "search": "The learned potential PET-MAD began 18 scans and 40 guesses with the bonds half made, and refined the lowest, which it also tried at 24 other places. Another learned potential climbed from 32 copies of the lowest tops. DFT tried 3 of the lowest paths, and a lower one may exist. Moves between sites and conformers are taken to be faster than the step. One calculator jumped between all these structures, which is the likely cause of any warning on its trajectory's energy.", "known_errors": ["Against 15 barriers of small molecules on Ru, Rh, Ir and NiAl, derived from measurements (three are those of functionals that match molecular beams, one of them RPBE), the mean absolute error was 0.41 eV (46% of the mean size) in rev-vdW-DF2, 0.50 (55%) in r²SCAN+rVV10, 0.35 (39%) in optB88-vdW and 0.16 (18%) in RPBE. On average rev-vdW-DF2 put the 7 from the gas 0.56 eV (77%) too low, the 5 splittings on the surface 0.29 eV (31%) too low and the 3 recombinations 0.28 eV (22%) too high. In rev-vdW-DF2, 29 differences between them of over 0.2 eV (0.87 on average) were 58% off, and 86% had the right sign. So rev-vdW-DF2 missed our pass mark (0.2 eV and 25%, with differences under 50% off and 85% right in sign). RPBE met it. Trends between faces are barely tested. No measured case had a halogen, a precursor or a large ligand, or was on Mo or a silicide.", "A random 162 steps were searched again on PET-MAD alone, about three times as hard and from another seed. In rev-vdW-DF2 its top was over 0.1 eV lower (about 14% of a typical barrier) in 24, and that much higher in 11. Only 10 of the lower ones were converged saddles that lead to the products, and those were at most 0.5 eV lower.", "As a test of the program alone, VASP made r²SCAN+rVV10 single points on the same structures for 1099 steps of smaller fragments without spin. Its barriers differed from our DFT code's by a mean 0.004 eV (0.6% of their mean size), and by at most 0.03."], "outcome": "The top is a saddle that was converged on DFT's forces, with a negative curvature along its mode. DFT relaxations from its two sides gave the structures before and after it. Those could stop at 0.05 eV/Å, so either may be a shelf and no true minimum.", "top_above_the_reactants_eV": {"rev-vdW-DF2": 2.68, "r²SCAN+rVV10": 2.87, "optB88-vdW": 2.72, "RPBE": 2.83, "range": "0.19 eV, 7% of their mean size (0.19 eV without RPBE)"}, "reaction_energy_eV": {"rev-vdW-DF2": 0.33, "r²SCAN+rVV10": 0.16, "optB88-vdW": 0.4, "RPBE": 0.45, "range": "0.29 eV, 87% of their mean size (0.24 eV without RPBE)", "signs": "agree"}, "rates": {"about": "By transition-state theory, at kT/h over the highest in free energy of the top and the two sides, with no tunnelling, diffusion or count of equivalent paths. Where two fragments meet, a constant is per site, and is to be multiplied by both coverages. The adsorbate's atoms vibrate harmonically on a rigid slab, with imaginary modes and those under 50 cm⁻¹ raised to that, which understates the entropy of what is loosely bound.", "°C": [200, 300, 400], "forward": {"rev-vdW-DF2_zero_point_change_to_the_top_eV": -0.13, "rev-vdW-DF2_prefactor_over_the_top_at_300_°C_per_s": "4.3e+12", "log10_rate_constant_per_s": {"rev-vdW-DF2": [-14.7, -9.8, -6.4], "r²SCAN+rVV10": [-16.7, -11.5, -7.8], "optB88-vdW": [-15.1, -10.2, -6.7], "RPBE": [-16.3, -11.2, -7.6], "range": [2.0, 1.7, 1.4], "range_without_RPBE": [2.0, 1.7, 1.4]}}, "backward": {"rev-vdW-DF2_zero_point_change_to_the_top_eV": -0.05, "rev-vdW-DF2_prefactor_over_the_top_at_300_°C_per_s": "1.6e+13", "log10_rate_constant_per_s": {"rev-vdW-DF2": [-11.4, -7.1, -4.0], "r²SCAN+rVV10": [-15.2, -10.2, -6.6], "optB88-vdW": [-11.0, -6.7, -3.7], "RPBE": [-11.7, -7.3, -4.2], "range": [4.2, 3.5, 2.9], "range_without_RPBE": [4.2, 3.5, 2.9]}}}, "in_rev-vdW-DF2": {"apart": {"CH3NH*": "N to 1 Si", "CH3*": "C to 1 Si", "NH*": "N to 1 Ir and 1 Si"}, "along_the_path": {"before": {"eV_against_the_top_on_the_structures_mesh": -2.5, "parting_C1–N5_Å": 1.47, "bonded": "N to 1 Ir and 1 Si"}, "top": {"eV_against_the_top_on_the_structures_mesh": 0.0, "parting_C1–N5_Å": 2.13, "bonded": "N to 1 Ir and 1 Si"}, "after": {"eV_against_the_top_on_the_structures_mesh": -2.28, "parting_C1–N5_Å": 3.21, "bonded": "C to 1 Si; N to 1 Ir and 1 Si"}}, "at_the_top": {"bonds_to_the_slab_Å": {"N5–Si(s)": [1.78], "N5–Ir(s)": [2.17]}, "own_bonds_Å": {"C1–H2": 1.1, "C1–H3": 1.09, "C1–H4": 1.09, "N5–H6": 1.03}, "bader_charge_e": -0.83, "bader_charges_e": {"C1": -0.09, "H2": 0.04, "H3": 0.05, "H4": 0.04, "N5": -1.23, "H6": 0.36}, "work_function_eV": {"clean": 4.95, "with_it": 4.62}, "d_band_centre_of_the_bonded_atoms_when_clean_eV": -2.08, "largest_move_of_a_slab_atom_Å": 0.18, "wavenumbers_cm-1": "572i 38i 102 192 239 344 508 684 765 818 853 1067 1378 1388 2938 3061 3141 3296", "structure_Å": "C1 0.00 0.00 2.42; H2 1.02 0.40 2.45; H3 -0.01 -1.04 2.74; H4 -0.68 0.66 2.96; N5 -1.63 -0.42 1.12; H6 -2.45 -0.07 1.63; Ir(s) -1.48 0.31 -0.92; Si(s) -1.68 -1.92 0.15"}}, "run_times": ["a search for a fragment's poses with the learned potential PET-MAD (102 atoms): 171 s on 16 vCPUs (AMD EPYC).", "a search for a step's saddles with the learned potential PET-MAD (102 atoms): 927 s on 16 vCPUs (AMD EPYC).", "rev-vdW-DF2 search for a saddle and its ends in our DFT code, with the learned potential PET-MAD choosing the steps (102 atoms): 934 s on 16 vCPUs (AMD EPYC).", "rev-vdW-DF2 relaxation of a slab in our DFT code (96 atoms): 55 s on 16 vCPUs (AMD EPYC).", "rev-vdW-DF2 single point on a slab in our DFT code, with a search for lower electronic states, 3 runs (96 to 102 atoms): 29 to 328 s each on 16 vCPUs (AMD EPYC).", "r²SCAN+rVV10 single point on a slab in our DFT code, with a search for lower electronic states, 2 runs (96 to 102 atoms): 116 to 173 s each on 16 vCPUs (AMD EPYC).", "optB88-vdW single point on a slab in our DFT code, with a search for lower electronic states, 2 runs (96 to 102 atoms): 31 to 65 s each on 16 vCPUs (AMD EPYC, Intel Xeon).", "RPBE single point on a slab in our DFT code, with a search for lower electronic states, 2 runs (96 to 102 atoms): 21 to 36 s each on 16 vCPUs (AMD EPYC).", "searches for saddles and their ends with a learned potential, and not DFT (102 atoms): 11 s on one shared H100.", "rev-vdW-DF2 force constants of an adsorbate by finite differences in our DFT code (102 atoms): 950 s on 16 vCPUs (AMD EPYC)."]}